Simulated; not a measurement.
{"formula": "Ag2Cu(NO3)4", "space_group": "P-1", "property": "surface energy and band edges", "of": {"face": "(0 1 1)", "termination": "2 O, with O at 0.59 Å beneath it as cut"}, "method": {"name": "r²SCAN on a slab, with HSE06 for the band edges that are marked so", "program": "dft", "known_error": "Magnets with a gap are untested, and on ten faces of other crystals ionisation energies were on average 0.8 eV too low in r²SCAN and 0.4 eV off in HSE06, and up to 1.7 and 1.1 too low."}, "notes": ["The slab was started in the crystal's magnetic order, and no other was tried at the face.", "The moments are sizes, for each element's outermost atoms, however deep those lie. Each is within a sphere whose radius is about 0.4 of its atom's shortest bond, so a change in that bond at the face changes the value by that alone.", "The cut breaks 5.8 Ag–O (2.40 to 2.52 Å) bonds per nm², for the two new faces together.", "The slab's atoms weren't shaken in DFT, so any distortion that orders the orbitals at the face may have been missed. In our tests with a U on six faces whose ions have a choice of orbitals, shaking lowered two surface energies, by 12 and 23%.", "The slab is bare and stoichiometric. A learned potential (PET-OMat) chose its cut and starting positions, from which r²SCAN relaxed it, with its middle held. A reconstruction may have been missed.", "The remaining notes are on the crystal's structure and ground state.", "r²SCAN can choose the wrong magnetic order, or give one to a crystal that really has none."], "caution": "Some of these results are doubtful; see the notes after them.", "values": {"surface_energy_J_per_m2": 0.12, "ionisation_energy_eV": 6.6, "electron_affinity_eV": 5.29, "ionisation_energy_hse06_eV": 7.68, "electron_affinity_hse06_eV": 4.33, "gap_at_face_eV": 1.31, "tensile_surface_stress_averaged_over_directions_N_per_m": 0.0, "outer_atoms_move_out_from_slab_middle_A": {"O": 0.0}, "moment_within_spheres_of_topmost_atoms_μB": {"Cu": 0.65}, "their_moment_within_spheres_in_the_crystal_μB": {"Cu": 0.65}}, "structure": {"cell": {"a": 7.549, "b": 8.035, "c": 8.623, "alpha": 66.06, "beta": 87.53, "gamma": 86.49}, "sites": [["Ag", "2i", 0.0552, 0.7965, 0.5321], ["Ag", "2i", 0.4263, 0.291, -0.0137], ["Cu", "1a", 0, 0, 0], ["Cu", "1h", 0.5, 0.5, 0.5], ["N", "2i", 0.0915, 0.3436, 0.778], ["N", "2i", 0.2253, 0.8489, 0.8369], ["N", "2i", 0.2946, 0.4026, 0.2978], ["N", "2i", 0.3975, 0.8664, 0.3085], ["O", "2i", 0.0344, 0.6789, 0.2959], ["O", "2i", 0.0967, 0.9168, 0.7406], ["O", "2i", 0.1393, 0.215, 0.9223], ["O", "2i", 0.1787, 0.4814, 0.7257], ["O", "2i", 0.2183, 0.8588, 0.9814], ["O", "2i", 0.2297, 0.4057, 0.1686], ["O", "2i", 0.2382, 0.311, 0.4436], ["O", "2i", 0.2933, 1.0008, 0.2657], ["O", "2i", 0.3582, 0.728, 0.448], ["O", "2i", 0.3559, 0.7733, 0.7987], ["O", "2i", 0.4294, 0.5005, 0.2831], ["O", "2i", 0.466, 0.1431, 0.7715]], "relaxed_in": "r²SCAN", "starting_structure": "a calculated one from the Materials Project", "slab": {"atoms": 114, "thickness_A": 20.9, "surface_cell": {"a": 7.55, "b": 9.09, "gamma": 89.2}}}, "ground_state": {"method": "r²SCAN", "program": "dft", "energy_above_hull_meV_per_atom": 0, "magnetic_order": "ferromagnetic", "kind_of_order_is_decided_in_this_method": false}, "notes_on_the_results": {"notes": ["The face is weakly bound and r²SCAN lacks long-range dispersion forces, so its surface energy may be too low.", "The remaining notes are on the crystal's structure and ground state.", "The magnetic order is undecided, since the lowest states are too close to rank with confidence.", "The gap depends on the order: in r²SCAN and on the same k-points, another state, with opposed spins and no net moment, has a gap that is 0.10 eV wider.", "Without a U, the gap in r²SCAN of a compound with moments on an open d shell can be several times too narrow."]}, "run_times": {"this_property": ["The learned potential PET-OMat, first guess at the structure, which DFT may not use (38 atoms): 20 s on 4 vCPUs (Intel Xeon).", "The learned potential PET-OMat, screening and relaxations of candidate slabs, 4 runs: from 4.3 min (at most 96 atoms, 1 face) to 18 min (at most 200 atoms, 9 faces) on 16 vCPUs (AMD EPYC), summing to 34 min.", "r²SCAN relaxation in a fixed cell, 6 runs (spin-polarised, cell with vacuum): from 70 s (76 atoms, 6 k-points, 8 steps) to 3.1 min (114 atoms, 6 k-points, 8 steps) on 16 vCPUs, summing to 14 min.", "r²SCAN single point, 14 runs (spin-polarised): from 17 s (38 atoms, 36 k-points) to 2.2 min (114 atoms, 9 k-points, cell with vacuum) on 16 vCPUs (AMD EPYC), summing to 15 min.", "r²SCAN single point with band energies, 4 runs (spin-polarised): from 14 s (38 atoms, 3×3×3 k-mesh, bands at 1 k-point) to 5.3 min (114 atoms, 9 k-points, bands at 20 k-points, cell with vacuum) on 16 vCPUs (AMD EPYC), summing to 13 min.", "HSE06 single point with band energies (38 atoms, 3×3×3 k-mesh, bands at 3 k-points, spin-polarised): 97 s on 32 vCPUs (AMD EPYC).", "HSE06 single point, 3 runs (76 atoms, 4 k-points, spin-polarised, cell with vacuum): 2.4 to 3.5 min each on 16 vCPUs (AMD EPYC), summing to 8.5 min.", "Together these used 23 vCPU-hours.", "These runs were for 3 cuts of its faces together."]}}